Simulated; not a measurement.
{"series": "On bare CoO(100), one Co atom takes one Me₂amd after another", "what_changes": "their number", "about": "These values are gathered from the members' own records, and the series may have further members that aren't given here. A pair of members is compared in the methods that have both. The methods disagree on it if two put it in opposite orders, each by more than any stated margin, and it's otherwise too close to tell if one is within that margin. Signs are counted likewise. A percentage is null where the mean size is within the margin. Agreement between methods doesn't show that they're right.", "quantities": [{"quantity": "the energy to take up the last ligand from its acid, in eV", "methods_and_checks": ["A model of a step in thermal atomic layer etching. Materials and reagents are varied systematically, so this pair needn't be a known or workable etch. Each value is the energy of its equation's right side less the left, so a large positive one is a very unfavourable step. What isn't in square brackets is a gas. Each gas is the one written molecule, though some would condense or form dimers, as those of Al and Ga do strongly. Plane-wave PAW DFT, with no zero-point terms. Learned potentials proposed the structures, r²SCAN+rVV10 converged them, and any other method is a single point on those. RPBE has no dispersion term, so can put a state that dispersion binds, as it does a large adsorbed molecule, far too high. This sort missed our check against whether acetylacetone etches oxide powders continuously, a little or not at all, which tests only an order. Over 9 cases, the energy of an atom's whole removal from one flat face in r²SCAN+rVV10 put 7 of 20 like pairs (35%) in the measured order, where the mark was 75% and chance gives 50%. So these energies alone don't tell which oxides an acid etches. No other acid was tested. Split afterwards, 4 of 6 pairs of one valence were right, but only 3 of the other 14. The likely reason is that these energies lack the entropy of the gas that is used up, and so favour a metal that takes more ligands. With two or more ligands on the atom, one search alone can miss a far lower form. "], "members": [{"member": "1", "note": "[surface] + H(Me₂amd) → [Co with 1 Me₂amd, 1 H]. Me₂amd is N,N'-dimethylacetamidinate. HSE06-D3(BJ) and rev-vdW-DF2 are less sure here.", "r²SCAN+rVV10": -1.41, "HSE06-D3(BJ)": -1.26, "rev-vdW-DF2": -1.43, "RPBE": 0.04}, {"member": "2", "note": "[Co with 1 Me₂amd, 1 H] + H(Me₂amd) → [Co with 2 Me₂amd, 2 H]. With 2 Me₂amd, a form with a ligand on a neighbouring atom may lie lower. Me₂amd is N,N'-dimethylacetamidinate. HSE06-D3(BJ) and rev-vdW-DF2 are less sure here. Its own record lists a doubt.", "r²SCAN+rVV10": -1.55, "HSE06-D3(BJ)": -1.1, "rev-vdW-DF2": -1.97, "RPBE": -0.32}], "agreement": {"margin": 0.03, "all methods but RPBE": {"on_each_member's_sign": {"agree": 2, "disagree": 0}, "on_each_pair's_order": {"agree": 0, "disagree": 1}}, "all methods": {"on_each_member's_sign": {"agree": 1, "disagree": 1}, "on_each_pair's_order": {"agree": 0, "disagree": 1}}, "HSE06-D3(BJ) against r²SCAN+rVV10": {"on_each_member's_sign": {"agree": 2, "disagree": 0}, "on_each_pair's_order": {"agree": 0, "disagree": 1}, "mean_difference": 0.3, "mean_absolute_difference_as_percent_of_the_mean_size": 20.3, "mean_absolute_difference_in_changes_between_members_as_percent_of_their_mean_size": 214.3}, "rev-vdW-DF2 against r²SCAN+rVV10": {"on_each_member's_sign": {"agree": 2, "disagree": 0}, "on_each_pair's_order": {"agree": 1, "disagree": 0}, "mean_difference": -0.22, "mean_absolute_difference_as_percent_of_the_mean_size": 14.9, "mean_absolute_difference_in_changes_between_members_as_percent_of_their_mean_size": 285.7}, "RPBE against r²SCAN+rVV10": {"on_each_member's_sign": {"agree": 1, "disagree": 1}, "on_each_pair's_order": {"agree": 1, "disagree": 0}, "mean_difference": 1.34, "mean_absolute_difference_as_percent_of_the_mean_size": 90.5, "mean_absolute_difference_in_changes_between_members_as_percent_of_their_mean_size": 157.1}}}]}